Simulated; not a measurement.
{"formula": "KN5", "space_group": "Pnma", "property": "dielectric response", "method": {"name": "r²SCAN perturbation theory, at 0 K", "program": "dft", "known_error": "In our tests against measurements, in r²SCAN, electronic permittivities of main-group and closed-shell compounds were typically 4% too high (65 crystals), and static ones under 20 were 4% off (85, mostly measured at room temperature)."}, "notes": ["The indices and the reflectance, at normal incidence, hold well below the gap and above the vibrations, and the polarisability is by Clausius and Mossotti's relation. A single permittivity is a mean over directions, and the single index and the reflectance follow from the mean electronic permittivity. The principal indices are listed lowest first, and the birefringence is their spread.", "Tensors have x along a and y in the plane of a and b, and a Born tensor is that of the atom at its site's listed position, with a row for each direction of the field. An element's sites are numbered in the structure's order.", "The listed frequencies are harmonic, at Γ and transverse, with each degenerate set given once. Stability away from Γ wasn't calculated.", "The remaining notes are on the crystal's structure and ground state.", "One of its competing phases is an azide, and r²SCAN makes azides too stable beside N₂. So an azide can seem stable though the real one would release energy by giving off N₂.", "The gap in r²SCAN is typically 20 to 30% too narrow, by our tests."], "structure": {"cell": {"a": 7.902, "b": 6.351, "c": 7.333}, "sites": [["K", "4c", 0.0684, 0.25, 0.1545], ["N", "4c", 0.2254, 0.25, 0.5251], ["N", "8d", 0.0935, 0.1462, 0.7622], ["N", "8d", 0.1752, 0.0818, 0.6162]], "relaxed_in": "r²SCAN", "starting_structure": "a measured one from the Crystallography Open Database"}, "values": {"static_permittivity": 4.15, "electronic_permittivity": 2.23, "ionic_permittivity": 1.91, "refractive_index": 1.49, "principal_refractive_indices": [1.422, 1.507, 1.553], "birefringence": 0.131, "reflectance_below_the_gap": 0.039, "electronic_polarisability_Å3_per_formula_unit": 6.41, "static_permittivity_tensor": [[3.97, 0, 0], [0, 4.21, 0], [0, 0, 4.27]], "electronic_permittivity_tensor": [[2.02, 0, 0], [0, 2.41, 0], [0, 0, 2.27]], "born_charges_e": [{"site": "K", "mean": 1.23, "tensor": [[1.15, 0, -0.05], [0, 1.29, 0], [0.1, 0, 1.25]]}, {"site": "N1", "mean": -0.26, "tensor": [[-0.35, 0, 0.14], [0, 0.04, 0], [0.1, 0, -0.46]]}, {"site": "N2", "mean": -0.25, "tensor": [[-0.22, -0.14, 0.05], [-0.14, -0.21, 0.21], [0.05, 0.19, -0.34]]}, {"site": "N3", "mean": -0.23, "tensor": [[-0.18, 0.09, -0.1], [0.09, -0.46, -0.11], [-0.09, -0.13, -0.06]]}], "infrared_active_frequencies_cm-1": [69, 72, 90, 92, 112, 122, 124, 131, 137, 151, 157, 781, 782, 783, 1015, 1027, 1027, 1127, 1130, 1132, 1208, 1209, 1248, 1248, 1256], "permittivity_that_each_adds": [0.05, 0.02, 0.01, 0.11, 0.06, 0.54, 0.08, 0.57, 0.01, 0.01, 0.44, 0.0, 0.0, 0.0, 0.0, 0.0, 0.0, 0.0, 0.0, 0.0, 0.0, 0.0, 0.0, 0.0, 0.0], "other_optical_frequencies_cm-1": [49, 53, 64, 69, 74, 77, 85, 87, 95, 98, 105, 113, 113, 116, 123, 134, 135, 137, 137, 144, 147, 166, 782, 782, 782, 783, 784, 1016, 1016, 1017, 1027, 1029, 1127, 1128, 1129, 1130, 1133, 1208, 1209, 1248, 1249, 1255, 1256, 1259], "highest_polar_longitudinal_frequency_cm-1": 1258}, "ground_state": {"method": "r²SCAN", "program": "dft", "energy_above_hull_meV_per_atom": 125, "magnetic_order": "none"}, "notes_on_the_results": {"notes": ["Of the 1.91 that the ions add to the mean permittivity, 0.57 comes from the vibration at 131 cm⁻¹ (kinetic energy 62% K and 38% N), 0.54 from that at 122 cm⁻¹ (64% K and 36% N) and 0.44 from that at 157 cm⁻¹ (57% K and 43% N). The lowest vibration that adds 0.1 or more is at 92 cm⁻¹ (94% N), and adds 0.11. The polar vibrations' mean frequency, weighted by what each adds and taken over inverse squares, is 128 cm⁻¹. That leaves out those under 92 cm⁻¹, which together add only 0.09.", "The lowest optical vibration's kinetic energy is 79% N and 21% K, and the highest one's 100% N.", "The structure's symmetry forbids piezoelectricity."]}, "run_times": {"this_property": ["r²SCAN DFPT Γ-point phonons, permittivity and Born charges with their ground state (24 atoms, 36 k-points, further k-points of its own for the field's response): 30 s on 16 vCPUs (AMD EPYC)."]}}